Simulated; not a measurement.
{"formula": "Zn3TeS2", "space_group": "Cc", "property": "point defect", "of": {"defect": "S on Zn's site", "site": ["Zn", "4a", 0.0448, 0.3992, 0.0326]}, "method": {"name": "HSE06 supercell at one k-point, with the atoms held where r²SCAN left them after a search in PBEsol, and corrected for its size", "program": "VASP 6.6.1, with our DFT code for the band gap and the permittivities, and pydefect 0.10.1 for the correction", "known_error": "This sort of defect wasn't checked systematically, but donors' levels deeper than 0.1 eV were 0.3 eV from measured ones on average, and anion vacancies' 0.5 eV; it binds localised holes less deeply than our study in r²SCAN, by up to 2 eV in the widest gaps."}, "notes": ["Only the nearest neighbours are listed, so longer bonds may be left out.", "The remaining notes are on the crystal's structure and ground state.", "The gap in r²SCAN is typically 20 to 30% too narrow, by our tests."], "caution": "Some of these results are doubtful; see the notes after them.", "structure": {"cell": {"a": 6.892, "b": 11.947, "c": 6.883, "beta": 109.35}, "sites": [["Zn", "4a", 0, 0.0813, 0], ["Zn", "4a", 0.0364, 0.2355, 0.5024], ["Zn", "4a", 0.0448, 0.3992, 0.0326], ["Te", "4a", 0.4021, 0.0859, 0.1348], ["S", "4a", 0.4005, 0.2568, 0.6369], ["S", "4a", 0.4021, 0.4171, 0.1359]], "relaxed_in": "r²SCAN", "starting_structure": "a calculated one from the Alexandria database"}, "values": {"host_band_gap_eV": 2.58, "stable_charges": [1, 0, -1, -2], "transition_levels": [{"charges": "+1/0", "above_valence_band_eV": 0.47, "below_conduction_band_eV": 2.11}, {"charges": "0/-1", "above_valence_band_eV": 1.41, "below_conduction_band_eV": 1.17}, {"charges": "-1/-2", "above_valence_band_eV": 1.56, "below_conduction_band_eV": 1.02}]}, "ground_state": {"method": "r²SCAN", "program": "our DFT code", "energy_above_hull_meV_per_atom": 42, "magnetic_order": "none"}, "notes_on_the_results": {"notes": ["Charges from +4 to −2 were calculated, in a supercell of 48 atoms whose images lie 10.5 Å apart. There, at one mean-value k-point, away from Γ, VASP relaxed 31 defect structures with PBEsol, and then, with r²SCAN, the best at each charge that the defect held. A relaxation stops, often at its first step in the second functional, once it is predicted to gain under 4 meV more in the first or 8 meV in the second, and that gain is counted. One that runs out of steps may have up to 50 meV left. The size correction (after Kumagai and Oba) uses a static permittivity of 9.6 to 9.7 by axis. Of three sites it is on the one that is lowest at a charge of +4, by 0.49 and 0.55 eV in PBEsol. Its other charges were started only there, and on another site its levels may differ.", "VASP then ran HSE06 on six of the defect's structures and on the perfect cell, with the atoms held. Those are the states that were stable in r²SCAN or might become so, and the hybrid hasn't tested any other charge. The valence-band top is the perfect cell's highest level, moved by r²SCAN's step from its k-point to the true top, and the gap of 2.6 eV is HSE06's by our DFT code. These values leave out spin–orbit coupling, which narrows the ground state's gap by 0.10 eV.", "As the Fermi level rises through the gap, the defect's charge goes from +1 to 0, then −1, then −2. (+1/0) lies 0.47 eV above the valence-band top and 2.11 eV below the conduction-band bottom. (0/−1) lies 1.41 eV above the valence-band top and 1.17 eV below the conduction-band bottom. (−1/−2) lies 1.56 eV above the valence-band top and 1.02 eV below the conduction-band bottom.", "Counting from the valence-band top, the study from r²SCAN's energies, in the same gap, has (+1/0) at 0.54 eV; (0/−1) unsettled at 1.23 eV; (−1/−2) at 1.66 eV. That study's energy at a charge of −1 isn't plain r²SCAN's, whose self-interaction tends to spread a carrier. The trapped hole's energy is taken from its orbital, as calculated in the same structure without that carrier.", "At a charge of +1, with one unpaired electron and 83% of the atoms' spin on one Te and one S, it has 1 S at 2.16 Å and 1 Te at 2.56 Å, where Zn had 2 S at 2.34 Å and 2 Te at 2.59 to 2.63 Å (of which 1 Te is now 3.15 Å away and 1 S is now 2.70 Å away), and lies 0.6 Å off the site. At a charge of 0, it has 2 Te at 2.49 Å and 1 S at 2.66 Å, where Zn had 2 S at 2.34 Å and 2 Te at 2.59 to 2.63 Å (of which 1 S is now 3.32 Å away), and lies 1.0 Å off the site. At a charge of −1, with one unpaired electron and 72% of the atoms' spin on one S and one Te, it has 1 S at 2.05 Å and 1 Zn at 2.33 Å, where Zn had 2 S at 2.34 Å and 2 Te at 2.59 to 2.63 Å (of which 2 Te are now 3.07 to 3.57 Å away and 1 S is now 3.09 Å away), and lies 1.5 Å off the site, and one S atom has moved 0.9 Å away from the defect's site. At a charge of −2, it has 1 S at 2.06 Å and 1 Zn at 2.26 Å, where Zn had 2 S at 2.34 Å and 2 Te at 2.59 to 2.63 Å (of which 2 Te are now 3.37 to 3.62 Å away and 1 S is now 3.12 Å away), and lies 1.6 Å off the site, and one S atom has moved 1.0 Å away from the defect's site.", "With self-interaction taken out, the study in r²SCAN traps a hole 1.66 eV from the valence-band top, at a charge of −1. Methods can differ by half an eV or more on such a carrier, even on one structure.", "The charge −1 is stable by only 0.08 eV, which is within this method's error, so it may not be stable at all. HSE06 often makes so wide a gap too narrow, by a few tenths of an eV or, in the widest, by over 2 eV, so levels may lie further from one edge or both than is given, and one just inside the true gap may be missed."]}, "run_times": {"this_property": ["Our DFT code, r²SCAN single point (12 atoms, 36 k-points): 11 s on 4 vCPUs (Intel Xeon 6975P-C).", "Our DFT code, HSE06 single point (12 atoms, 36 k-points): 83 s on 16 vCPUs (Intel Xeon).", "Our DFT code, r²SCAN single point with band energies (12 atoms, 80 k-points, bands at 4 k-points): 13 s on 4 vCPUs (Intel Xeon 6975P-C).", "Our DFT code, r²SCAN DFPT Γ-point phonons, permittivity and Born charges with their ground state (12 atoms, 4×4×4 k-mesh, further k-points of its own for the field's response): 1.8 min on 16 vCPUs (AMD EPYC).", "pydefect, finite-size charge corrections, 40 runs: 1 to 3 s each on 4 vCPUs, summing to 81 s.", "Its runs, timed or not, include those on the perfect crystal, and the semilocal search for the defect's structures."]}}